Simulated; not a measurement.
{"formula": "La2S3", "space_group": "Pnma", "property": "sound speeds, the Debye temperature, and rough estimates of the thermal conductivity", "method": {"name": "Christoffel's equation for sound, starting from the crystal as relaxed in PBEsol", "program": "dft", "run_in": "PBEsol", "by_quantity": ["Debye temperature, longitudinal speed of sound, transverse speed of sound: PBEsol, from the elastic constants"], "in_general": "The elastic constants, from strained cells in the ground state's own method, give the speeds and the Debye temperature. Cahill's model gives the conductivity of a glass, and Slack's formula a rough one for the crystal, with no scattering calculated and the anharmonicity guessed from Poisson's ratio. In our test on 51 measured crystals, with r²SCAN's elastic constants, Slack's was typically off by a factor of 2.6, either way. The ground state's own program gives the stresses. Our own scripts fit the elastic constants to them, and apply the published formulas."}, "structure": {"cell": {"a": 7.489, "b": 4.118, "c": 15.638}, "sites": [["La", "4c", 0.1443, 0.25, 0.205], ["La", "4c", 0.264, 0.25, 0.956], ["S", "4c", 0.0088, 0.25, 0.3897], ["S", "4c", 0.1449, 0.25, 0.78], ["S", "4c", 0.371, 0.25, 0.5673]], "relaxed_in": "PBEsol", "starting_structure": "a measured one from the Crystallography Open Database"}, "values": {"longitudinal_sound_speed_of_a_polycrystal_in_km/s": 4.97, "shear_sound_speed_of_a_polycrystal_in_km/s": 2.7, "Debye_mean_of_the_sound_speeds_in_km/s": 3.0, "highest_sound_speed_in_any_direction_in_km/s": 5.26, "lowest_sound_speed_in_any_direction_in_km/s": 2.43, "acoustic_impedance_of_a_polycrystal_in_MRayl": 25.6, "Debye_temperature_from_the_elastic_constants_in_K": 309, "least_lattice_thermal_conductivity_at_300_K_by_Cahill's_model_in_W/(m_K)": 0.64, "lattice_thermal_conductivity_at_300_K_by_Slack's_formula_in_W/(m_K)": 3.0}, "notes_on_the_results": {"notes": ["Sound, from the elastic constants by the DFT code's PBEsol: in a polycrystal 4.97 km/s lengthwise and 2.70 in shear, from a bulk modulus of 77.3 GPa, a shear modulus of 37.4 GPa and a density of 5.15 g/cm³. Its acoustic impedance is 25.6 MRayl.", "The three waves' speeds in km/s are 4.58, 2.92 and 2.74 along a; 5.24, 2.92 and 2.72 along b; 4.83, 2.74 and 2.72 along c. Over all directions they range from 2.43 to 5.26.", "Debye temperature: 309 K, from a mean speed of 3.00 km/s, which is over the single crystal's directions and weights the slowest waves most.", "Cahill's model gives 0.64 W/(m K) at 300 K for the conductivity that its lattice would have as a glass, which is roughly the least that it could have.", "Slack's formula gives 3 W/(m K) at 300 K, for 20 atoms in the primitive cell and a Grüneisen parameter of 1.72, which is only guessed from Poisson's ratio, 0.29. No scattering of phonons was calculated."]}, "run_times": {"this_calculation": ["PBEsol relaxation in a fixed cell for the elastic constants, 7 runs (20 atoms, 112 k-points): from 17 s (3 steps) to 77 s (5 steps) on 16 vCPUs, summing to 4.3 min."]}}